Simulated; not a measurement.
{"formula": "Bi2Sn2Te5", "space_group": "P-3m1", "property": "effective masses", "method": {"name": "r²SCAN+rVV10 without spin–orbit coupling or phonons, as the bare bands' conductivity masses, averaged over each edge's carriers at 300 K", "program": "The DFT code and BoltzTraP2 26.3.1", "known_error": "In our tests on two lead chalcogenides, of whose gaps spin–orbit coupling takes much, masses without it were about four times the measured ones or more."}, "notes": ["A carrier's mass is the harmonic mean over directions.", "The distance to the next band is the least at one k-point, among the states within 0.1 eV of the edge.", "The remaining notes are on the crystal's structure and ground state.", "Without spin–orbit coupling, the gap in r²SCAN+rVV10 of a compound of Pb, Bi or Po can be far wider than the real one, as it is in PbTe and Bi₂Te₃.", "With spin–orbit coupling a gap in r²SCAN+rVV10 is usually too narrow, so it needn't be nearer the real one than the gap without."], "caution": "Some of these results are doubtful; see the notes after them.", "values": {"electron_mass_mₑ": 0.22, "electron_masses_by_direction_mₑ": {"in the ab plane": 0.16, "along c": 0.65}, "electron_density_of_states_mass_mₑ": 0.49, "effective_density_of_conduction_states_at_300_K_per_cm3": 8.5e+18, "conduction_bottom_at": "Γ", "distance_to_the_next_conduction_band_eV": 0.12, "hole_mass_mₑ": 0.31, "hole_masses_by_direction_mₑ": {"in the ab plane": 0.24, "along c": 0.71}, "hole_density_of_states_mass_mₑ": 0.35, "effective_density_of_valence_states_at_300_K_per_cm3": 5.1e+18, "valence_top_at": "Γ", "distance_to_the_next_valence_band_eV": 0.29}, "structure": {"cell": {"a": 4.43, "c": 17.761}, "sites": [["Bi", "2c", 0, 0, 0.323], ["Sn", "2d", "1/3", "2/3", 0.1048], ["Te", "1a", 0, 0, 0], ["Te", "2d", "1/3", "2/3", 0.4179], ["Te", "2d", "1/3", "2/3", 0.7923]], "relaxed_in": "r²SCAN+rVV10", "starting_structure": "a calculated one from the Open Quantum Materials Database"}, "ground_state": {"method": "r²SCAN+rVV10", "program": "dft", "energy_above_hull_meV_per_atom": 3, "magnetic_order": "none"}, "notes_on_the_results": {"notes": ["Spin–orbit coupling, which is left out, takes much of HSE06's gap, so the real masses may be far from these, and even several times lighter.", "With spin–orbit coupling HSE06 leaves little or no gap, so the real crystal may be a semimetal without these band edges."]}, "run_times": {"this_property": ["r²SCAN+rVV10 single point with band energies (9 atoms, 98 k-points, bands at 27 k-points): 14 s on 4 vCPUs (AMD EPYC).", "r²SCAN+rVV10 single point with band energies, 5 runs (9 atoms, 98 k-points): from 12 s (bands at 147 k-points) to 18 s (bands at 320 k-points) on 16 vCPUs (AMD EPYC), summing to 77 s.", "BoltzTraP2, band interpolation and Boltzmann transport (9 atoms, 7 bands, 666 irreducible k-points): 32 s on 4 vCPUs (AMD EPYC).", "Together these used 24 vCPU-minutes."]}}